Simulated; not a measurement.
{"formula": "ZnIn2SnAs4", "space_group": "I-42m", "property": "phonon spectrum", "method": {"name": "harmonic phonons by finite displacements in r²SCAN+rVV10", "program": "The DFT code for the forces and phonopy 4.13 for the interpolation, with our own scripts for the force constants and sums", "known_error": "In our tests of r²SCAN on insulators without moments, the highest optical frequency at Γ, without any longitudinal shift, was typically 1.3% from the measured one (91 crystals) and the entropy at 298 K 1.2% (62), with nine in ten within about 6 and 4%, but one soft polar mode was 30% too low."}, "notes": ["The force constants are from frozen waves at 4 distinct wavevectors, on a superlattice that is at least 11 Å across.", "The band gap in r²SCAN+rVV10 is too small for Born charges, so the LO–TO splitting is left out near Γ, and the top of each band of modes may be too low. So may the highest frequency, and any gap between the bands may be too wide or not be real.", "The sums over the modes are given whether or not the crystal survives to each temperature, and leave out anharmonicity and thermal expansion.", "An instability between the calculated wavevectors could be missed, as could a weak one to a uniform strain.", "The Debye temperature is that of a Debye spectrum with the same mean frequency, and can lie far from the usual one, which rests on the sound waves.", "The dispersion's lines are in the reciprocal axes of the conventional cell, and run from Γ up to the wave that doubles the primitive cell. A point with * is interpolated, which is least sure for the lowest branches, and can make a real mode imaginary. Without the LO–TO splitting, its longitudinal modes may be too low at ζ = 0, and any interpolated point is less sure.", "Wavevectors q are in the reciprocal axes of the conventional cell.", "The values leave out spin–orbit coupling.", "The remaining notes are on the crystal's structure and ground state.", "The ground state's two gaps alone don't show whether spin–orbit coupling has inverted the bands.", "With spin–orbit coupling a gap in r²SCAN+rVV10 is usually too narrow, unless the bands are inverted, so it needn't be nearer the real one than the gap without."], "caution": "Some of these results are doubtful; see the notes after them.", "values": {"has_imaginary_modes": false, "highest_frequency_cm-1": 236, "optical_frequencies_at_gamma_cm-1": [57, 57, 67, 80, 83, 83, 158, 158, 181, 182, 187, 202, 218, 218, 221, 221, 223, 224, 224, 229, 236], "frequencies_at_zone_boundary_cm-1": {"q = (1/2, 1/2, 0)": [43, 44, 47, 48, 52, 59, 76, 80, 129, 135, 160, 164, 204, 204, 209, 211, 215, 218, 220, 221, 224, 224, 233, 236], "q = (0, 0, 1)": [50, 50, 52, 54, 54, 58, 58, 65, 105, 113, 179, 179, 199, 205, 216, 216, 217, 220, 220, 224, 224, 224, 233, 236], "q = (1/2, 0, 1/2)": [51, 57, 61, 63, 66, 67, 83, 85, 108, 119, 148, 151, 193, 194, 213, 215, 217, 218, 221, 222, 231, 232, 235, 235]}, "dispersion_cm-1": {"(ζ, 0, 0)": {"ζ = 0": [0, 0, 0, 57, 57, 67, 79, 83, 83, 158, 158, 181, 182, 187, 202, 218, 218, 221, 221, 223, 224, 224, 229, 236], "ζ = 1/4*": [30, 38, 53, 61, 64, 67, 72, 81, 86, 148, 152, 171, 192, 192, 194, 217, 219, 220, 221, 223, 225, 229, 232, 236], "ζ = 1/2*": [52, 58, 58, 60, 64, 75, 80, 85, 104, 130, 134, 160, 185, 205, 206, 217, 218, 220, 221, 222, 229, 231, 234, 235], "ζ = 3/4*": [55, 57, 58, 60, 60, 62, 67, 72, 109, 117, 150, 171, 192, 214, 214, 216, 219, 220, 223, 223, 225, 228, 230, 232], "ζ = 1": [50, 50, 52, 54, 54, 58, 58, 65, 105, 113, 179, 179, 199, 205, 216, 216, 217, 220, 220, 224, 224, 224, 233, 236]}, "(ζ, ζ, 0)": {"ζ = 0": [0, 0, 0, 57, 57, 67, 79, 83, 83, 158, 158, 181, 182, 187, 202, 218, 218, 221, 221, 223, 224, 224, 229, 236], "ζ = 1/8*": [21, 24, 41, 58, 64, 65, 73, 81, 86, 153, 156, 176, 188, 191, 196, 218, 219, 220, 222, 222, 224, 226, 231, 236], "ζ = 1/4*": [38, 48, 56, 60, 61, 72, 74, 78, 84, 150, 156, 164, 190, 196, 198, 217, 218, 219, 221, 224, 225, 232, 233, 233], "ζ = 3/8*": [45, 50, 51, 54, 60, 61, 67, 81, 108, 150, 157, 161, 193, 204, 205, 215, 216, 219, 219, 223, 225, 227, 232, 235], "ζ = 1/2": [43, 44, 47, 48, 52, 59, 76, 80, 129, 135, 160, 164, 204, 204, 209, 211, 215, 218, 220, 221, 224, 224, 233, 236]}, "(0, 0, ζ)": {"ζ = 0": [0, 0, 0, 57, 57, 67, 79, 83, 83, 158, 158, 181, 182, 187, 202, 218, 218, 221, 221, 223, 224, 224, 229, 236], "ζ = 1/4*": [16, 16, 29, 57, 57, 65, 77, 79, 79, 162, 162, 170, 184, 189, 211, 218, 218, 221, 221, 224, 224, 224, 228, 235], "ζ = 1/2*": [31, 31, 57, 58, 58, 60, 70, 70, 73, 152, 170, 170, 189, 195, 217, 217, 220, 220, 223, 223, 224, 224, 230, 231], "ζ = 3/4*": [43, 43, 54, 57, 57, 61, 61, 67, 84, 131, 176, 176, 195, 201, 216, 216, 219, 220, 220, 224, 224, 227, 231, 234], "ζ = 1": [50, 50, 52, 54, 54, 58, 58, 65, 105, 113, 179, 179, 199, 205, 216, 216, 217, 220, 220, 224, 224, 224, 233, 236]}}, "density_of_states": {"bin_width_cm-1": 20, "percent_of_modes": [0, 1, 15, 15, 4, 2, 3, 8, 2, 6, 18, 26]}, "mean_frequency_cm-1": 152, "mean_frequency_by_element_cm-1": {"Zn": 143, "In": 123, "Sn": 135, "As": 174}, "debye_temperature_of_the_mean_frequency_K": 293, "widest_gap_cm-1": 0, "zero_point_energy_meV_per_atom": 28.4, "vibrational_free_energy_meV_per_atom": {"50 K": 27, "100 K": 22, "200 K": 0, "298 K": -34, "600 K": -179, "1000 K": -432}, "vibrational_entropy_J_per_K_mol_atoms": {"50 K": 5.5, "100 K": 14.3, "200 K": 28.0, "298 K": 37.1, "600 K": 54.1, "1000 K": 66.7}, "isochoric_heat_capacity_J_per_K_mol_atoms": {"50 K": 8.7, "100 K": 16.6, "200 K": 22.2, "298 K": 23.6, "600 K": 24.6, "1000 K": 24.8}, "isochoric_specific_heat_at_298_K_J_per_g_K": 0.265, "mean_on_site_force_constant_N_per_m": {"Zn": 95, "In": 136, "Sn": 163, "As": 154}, "rms_displacement_along_one_axis_at_298_K_Å": {"Zn": 0.116, "In": 0.108, "Sn": 0.099, "As": 0.099}, "rms_displacement_along_one_axis_at_0_K_Å": {"Zn": 0.049, "In": 0.041, "Sn": 0.039, "As": 0.042}, "rms_displacement_by_axis_at_298_K_Å": {"Zn": {"c": 0.116, "perpendicular to c": 0.116}, "In": {"c": 0.108, "perpendicular to c": 0.108}, "Sn": {"c": 0.098, "perpendicular to c": 0.099}, "As": {"c": 0.099, "perpendicular to c": 0.099}}}, "structure": {"cell": {"a": 5.955, "c": 11.964}, "sites": [["Zn", "2a", 0, 0, 0], ["In", "4d", 0, 0.5, 0.25], ["Sn", "2b", 0, 0, 0.5], ["As", "8i", 0.2389, 0.2389, 0.1193]], "relaxed_in": "r²SCAN+rVV10", "starting_structure": "a calculated one from the Materials Project"}, "ground_state": {"method": "r²SCAN+rVV10", "program": "dft", "energy_above_hull_meV_per_atom": 6, "magnetic_order": "none"}, "notes_on_the_results": {"notes": ["With so small a gap the electrons are smeared by 0.15 eV, as a metal's are, which can put some of them across it.", "The zone's boundary is listed only where a wave doubles the cell. The softest mode there has 65% of its kinetic energy on In and 35% on As, and moves the atoms mostly perpendicular to c. In moves furthest.", "The spectrum has no gap wider than 6 cm⁻¹.", "The remaining notes are on the crystal's structure and ground state.", "In r²SCAN+rVV10, a gap as narrow as this crystal's is often half the real one, or less."]}, "run_times": {"this_property": ["r²SCAN+rVV10 single point (8 atoms, 576 k-points): 34 s on 4 vCPUs (AMD EPYC).", "r²SCAN+rVV10 single point, 34 runs: from 24 s (8 atoms, 576 k-points) to 2.1 min (16 atoms, 288 k-points) on 16 vCPUs, summing to 33 min.", "phonopy, phonon spectrum and thermal properties from given force constants (8 atoms): 1 s on 4 vCPUs (AMD EPYC).", "phonopy, phonon density of states from given force constants (8 atoms): 1 s on 4 vCPUs (AMD EPYC).", "phonopy, phonon dispersion from given force constants (8 atoms): 1 s on 4 vCPUs (AMD EPYC).", "Together these used 8.8 vCPU-hours."]}}